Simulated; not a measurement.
{"formula": "La3Ta2O2N5", "space_group": "I4/mmm", "property": "relaxed structure and formation energy", "method": {"name": "r²SCAN", "program": "dft", "known_error": "On compounds other than oxides and halides in our tests, it missed measured formation enthalpies by 0.06 eV per atom and volumes by 1.6% on average. Its competing phases and elements may have used any of our builds. Put on one zero, their energies agreed within 0.13 meV per atom in nine of ten, but about one magnetic run in fifty ended in another state."}, "notes": ["A learned potential took the relaxation's first steps, and DFT finished it. No distortion of lower symmetry was looked for, except any that an order of spins or orbitals brings, so the crystal may be unstable against one.", "The values with spin–orbit coupling rest on a further run, with no atom moved. All the others leave it out.", "The hull is built from a list of measured and predicted phases of these elements, in the same method. Most of those were relaxed by a learned potential and then loosely by DFT, which in a few left the potential's cell as it was.", "In our tests the cohesive energies of 22 transition metals missed by 0.4 eV per atom on average, and a compound carries its elements' errors in proportion.", "A label such as La1 counts that element's sites, in the structure's order.", "The formation energy is relative to double hcp La, bcc Ta, O₂ molecules and N₂ molecules.", "Our list of phases has no other structure of this formula, so none was compared."], "values": {"formation_energy_eV_per_atom": -2.145, "energy_above_hull_meV_per_atom": 24, "cohesive_energy_eV_per_atom": 6.92, "band_gap_eV": 0.83, "gap_is_direct": false, "least_direct_gap_eV": 0.89, "density_g_per_cm3": 8.55, "volume_Å3_per_atom": 14.25, "magnetic_order": "none", "formation_energy_with_spin_orbit_eV_per_atom": -2.145, "band_gap_with_spin_orbit_eV": 0.75, "least_direct_gap_with_spin_orbit_eV": 0.75, "dimensions_of_bonding": 3, "is_polar": false, "nearest_neighbours_Å": {"Ta–N": 1.98, "Ta–O": 2.23, "La–O": 2.35, "La–N": 2.59}, "neighbours": {"La1": "12 N (4 at 2.88 and 8 at 2.96 Å) [LaN₁₂ cuboctahedron]", "La2": "5 O (1 at 2.35 and 4 at 2.91 Å) and 4 N at 2.59 Å", "Ta": "5 N (1 at 1.98 and 4 at 2.04 Å) and 1 O at 2.23 Å [TaN₅O octahedron, angles 85 to 95°]", "O": "1 Ta at 2.23 Å and 5 La (1 at 2.35 and 4 at 2.91 Å)", "N1": "2 Ta at 1.98 Å (180° apart) and 4 La at 2.88 Å", "N2": "2 Ta at 2.04 Å (171° apart) and 4 La (2 at 2.59 and 2 at 2.96 Å)"}, "shortest_distances_of_other_pairs_Å": {"La–Ta": 3.38, "La–La": 3.76, "Ta–Ta": 3.97}, "lowest_mixture_of_other_formulas": [{"formula": "La2TaON3", "space_group": "I4mm", "share_of_atoms": 0.583, "formation_energy_eV_per_atom": -2.111, "structure_is_from": "our own calculations"}, {"formula": "LaTaON2", "space_group": "P1", "share_of_atoms": 0.417, "formation_energy_eV_per_atom": -2.25, "structure_is_from": "OQMD"}], "energy_above_that_mixture_meV_per_atom": 24}, "structure": {"cell": {"a": 4.069, "c": 20.657}, "sites": [["La", "2a", 0, 0, 0], ["La", "4e", 0, 0, 0.1819], ["Ta", "4e", 0, 0, 0.404], ["O", "4e", 0, 0, 0.2958], ["N", "2b", 0, 0, 0.5], ["N", "8g", 0, 0.5, 0.104]], "relaxed_in": "r²SCAN", "before_relaxation": {"source": "a calculated one from the Alexandria database", "space_group": "I4/mmm", "cell": {"a": 4.092, "c": 20.709}, "sites": [["La", "2a", 0, 0, 0], ["La", "4e", 0, 0, 0.1819], ["Ta", "4e", 0, 0, 0.4036], ["O", "4e", 0, 0, 0.2948], ["N", "2b", 0, 0, 0.5], ["N", "8g", 0, 0.5, 0.1045]]}}, "notes_on_the_results": {"notes": ["Through its 12 N, La1 shares faces with 6 La and 8 Ta, and corners with 12 La. Through its 5 O and 4 N, La2 shares faces with 5 La and 4 Ta, edges with 4 La, and corners with 8 La and 1 Ta. Through its 1 O and 5 N, Ta shares faces with 8 La, and corners with 1 La and 5 Ta (Ta–N–Ta 171 to 180°).", "No moments survive from a start with parallel spins.", "The band gap is indirect, from the zone-boundary point k = (0.5, 0.5, 0) to Γ. The least direct gap lies at the zone-boundary point k = (0, 0, 1). Here k is in the reciprocal axes of the conventional cell.", "At its size, the gap in r²SCAN is typically 20 to 40% too narrow, by our tests, and can be under half the real one."]}, "run_times": {"relaxation_and_ground_state": ["The learned potential PET-MAD, first guess at the structure, which DFT may not use (12 atoms): 12 s on 4 vCPUs (Intel Xeon).", "r²SCAN single point, 4 runs (12 atoms): from 11 s (64 k-points, spin-polarised) to 32 s (392 k-points) on 4 vCPUs (Intel Xeon), summing to 72 s.", "r²SCAN relaxation (12 atoms, 100 k-points, 7 steps): 11 s on 4 vCPUs (Intel Xeon).", "r²SCAN single point with band energies, 2 runs (12 atoms, 128 k-points): 16 s (bands at 20 k-points) and 32 s (bands at 92 k-points) on 4 vCPUs (Intel Xeon).", "r²SCAN+SOC single point with band energies (12 atoms, 72 k-points, bands at 9 k-points): 9 s on 16 vCPUs (Intel Xeon).", "Together these used 12 vCPU-minutes."]}}